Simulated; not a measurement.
{"series": "Core levels after adsorption of AlMe3 on bare silicides and aluminides", "what_changes": "the compound", "about": "These values are gathered from the members' own records, and the series may have further members that aren't given here. A pair of members is compared in the methods that have both. The methods disagree on it if two put it in opposite orders, each by more than any stated margin, and it's otherwise too close to tell if one is within that margin. Signs are counted likewise. A percentage is null where the mean size is within the margin. Agreement between methods doesn't show that they're right.", "quantities": [{"quantity": "Al 2p3/2 binding energy from the Fermi level, in eV", "methods_and_checks": ["Plane-wave PAW DFT in VASP 6.6.1, as the difference of total energies with and without a core hole, corrected on a surface for the hole's periodic images. Each functional takes the same structure, which r²SCAN+rVV10 in our DFT code relaxed, mostly from a learned potential's proposal. Each element's binding energies are tied to one measured line, so the functionals' agreement on their size shows little, and it's their changes between members that test them. The runs have a frozen core, and on our test molecules r²SCAN's 2p shifts of Al, Si, P and S were on average 6 to 7% larger than all-electron PySCF's, by up to 0.6 eV, and some metals' were off by as large a share or more. A small shift whose initial- and final-state parts nearly cancel can be off by a larger one. A member with unlike atoms of an element gives the sort that its note names. Unless the quantity names an element, that atom can be of another element from one member to the next, as the one that binds comes first. Outside metals each face has its own zero, its vacuum level, so a change of binding energy between faces includes that of their potentials, and spectra wouldn't show it as it stands. Members can differ in their site and coverage, and their own records have the known errors."], "members": [{"member": "bare C54-TiSi₂(001)", "note": "2p3/2 of Al in AlMe3, bonded to 3 C, and to Si and 2 Ti of the surface; its sort is unchecked against measurements", "r²SCAN": 73.52, "RPBE": 73.48, "PBEsol": 73.43}, {"member": "bare CoSi₂(111), ending in a Si–Co–Si trilayer", "note": "2p3/2 of Al in AlMe3, bonded to 3 C, and to Si and Co of the surface; its sort is unchecked against measurements", "r²SCAN": 72.51, "RPBE": 72.57, "PBEsol": 72.54}, {"member": "bare NiSi(010), in the setting Pnma, whose b is the shortest axis", "note": "2p3/2 of Al in AlMe3, bonded to 3 C, and to 2 Ni of the surface; its sort is unchecked against measurements", "r²SCAN": 72.9, "RPBE": 72.92, "PBEsol": 72.86}, {"member": "bare NiAl(110)", "note": "2p3/2 of Al in AlMe3, bonded to 3 C, and to 2 Ni and Al of the surface; its sort is unchecked against measurements", "r²SCAN": 72.35, "RPBE": 72.41, "PBEsol": 72.37}, {"member": "bare RuAl(110)", "note": "2p3/2 of Al in AlMe3, bonded to 3 C, and to 2 Ru and Al of the surface; its sort is unchecked against measurements", "r²SCAN": 72.75, "RPBE": 72.79, "PBEsol": 72.72}], "agreement": {"margin": 0.1, "all methods": {"on_each_member's_sign": {"agree": 5, "disagree": 0}, "on_each_pair's_order": {"agree": 10, "disagree": 0}}, "RPBE against r²SCAN": {"on_each_member's_sign": {"agree": 5, "disagree": 0}, "on_each_pair's_order": {"agree": 10, "disagree": 0}, "mean_difference": 0.028, "mean_absolute_difference_as_percent_of_the_mean_size": 0.1, "mean_absolute_difference_in_changes_between_members_as_percent_of_their_mean_size": 8.8}, "PBEsol against r²SCAN": {"on_each_member's_sign": {"agree": 5, "disagree": 0}, "on_each_pair's_order": {"agree": 10, "disagree": 0}, "mean_difference": -0.022, "mean_absolute_difference_as_percent_of_the_mean_size": 0.1, "mean_absolute_difference_in_changes_between_members_as_percent_of_their_mean_size": 11.0}}}, {"quantity": "shift from free AlMe3's Al bonded to 3 C, in eV", "methods_and_checks": ["Plane-wave PAW DFT in VASP 6.6.1, as the difference of total energies with and without a core hole, corrected on a surface for the hole's periodic images. Each functional takes the same structure, which r²SCAN+rVV10 in our DFT code relaxed, mostly from a learned potential's proposal. Each element's binding energies are tied to one measured line, so the functionals' agreement on their size shows little, and it's their changes between members that test them. The runs have a frozen core, and on our test molecules r²SCAN's 2p shifts of Al, Si, P and S were on average 6 to 7% larger than all-electron PySCF's, by up to 0.6 eV, and some metals' were off by as large a share or more. A small shift whose initial- and final-state parts nearly cancel can be off by a larger one. A member with unlike atoms of an element gives the sort that its note names. Unless the quantity names an element, that atom can be of another element from one member to the next, as the one that binds comes first. Outside metals each face has its own zero, its vacuum level, so a change of binding energy between faces includes that of their potentials, and spectra wouldn't show it as it stands. Members can differ in their site and coverage, and their own records have the known errors."], "members": [{"member": "bare C54-TiSi₂(001)", "note": "2p3/2 of Al in AlMe3, bonded to 3 C, and to Si and 2 Ti of the surface; counted from free AlMe3's Al bonded to 3 C; its sort is unchecked against measurements", "r²SCAN": -2.06, "RPBE": -2.14, "PBEsol": -2.05}, {"member": "bare CoSi₂(111), ending in a Si–Co–Si trilayer", "note": "2p3/2 of Al in AlMe3, bonded to 3 C, and to Si and Co of the surface; counted from free AlMe3's Al bonded to 3 C; its sort is unchecked against measurements", "r²SCAN": -1.54, "RPBE": -1.65, "PBEsol": -1.58}, {"member": "bare NiSi(010), in the setting Pnma, whose b is the shortest axis", "note": "2p3/2 of Al in AlMe3, bonded to 3 C, and to 2 Ni of the surface; counted from free AlMe3's Al bonded to 3 C; its sort is unchecked against measurements", "r²SCAN": -1.73, "RPBE": -1.83, "PBEsol": -1.73}, {"member": "bare NiAl(110)", "note": "2p3/2 of Al in AlMe3, bonded to 3 C, and to 2 Ni and Al of the surface; counted from free AlMe3's Al bonded to 3 C; its sort is unchecked against measurements", "r²SCAN": -2.17, "RPBE": -2.25, "PBEsol": -2.14}, {"member": "bare RuAl(110)", "note": "2p3/2 of Al in AlMe3, bonded to 3 C, and to 2 Ru and Al of the surface; counted from free AlMe3's Al bonded to 3 C; its sort is unchecked against measurements", "r²SCAN": -1.85, "RPBE": -1.91, "PBEsol": -1.8}], "agreement": {"margin": 0.1, "all methods": {"on_each_member's_sign": {"agree": 5, "disagree": 0}, "on_each_pair's_order": {"agree": 8, "disagree": 0, "too_close_to_tell": 2}}, "RPBE against r²SCAN": {"on_each_member's_sign": {"agree": 5, "disagree": 0}, "on_each_pair's_order": {"agree": 9, "disagree": 0, "too_close_to_tell": 1}, "mean_difference": -0.086, "mean_absolute_difference_as_percent_of_the_mean_size": 4.6, "mean_absolute_difference_in_changes_between_members_as_percent_of_their_mean_size": 7.5}, "PBEsol against r²SCAN": {"on_each_member's_sign": {"agree": 5, "disagree": 0}, "on_each_pair's_order": {"agree": 8, "disagree": 0, "too_close_to_tell": 2}, "mean_difference": 0.01, "mean_absolute_difference_as_percent_of_the_mean_size": 1.4, "mean_absolute_difference_in_changes_between_members_as_percent_of_their_mean_size": 13.2}}}, {"quantity": "C 1s binding energy from the Fermi level, in eV", "methods_and_checks": ["Plane-wave PAW DFT in VASP 6.6.1, as the difference of total energies with and without a core hole, corrected on a surface for the hole's periodic images. Each functional takes the same structure, which r²SCAN+rVV10 in our DFT code relaxed, mostly from a learned potential's proposal. Each element's binding energies are tied to one measured line, so the functionals' agreement on their size shows little, and it's their changes between members that test them. The runs have a frozen core, and on our test molecules r²SCAN's 2p shifts of Al, Si, P and S were on average 6 to 7% larger than all-electron PySCF's, by up to 0.6 eV, and some metals' were off by as large a share or more. A small shift whose initial- and final-state parts nearly cancel can be off by a larger one. A member with unlike atoms of an element gives the sort that its note names. Unless the quantity names an element, that atom can be of another element from one member to the next, as the one that binds comes first. Outside metals each face has its own zero, its vacuum level, so a change of binding energy between faces includes that of their potentials, and spectra wouldn't show it as it stands. Members can differ in their site and coverage, and their own records have the known errors."], "members": [{"member": "bare C54-TiSi₂(001)", "note": "1s of C in AlMe3, bonded to 3 H and Al, and to Ti of the surface; its sort is unchecked against measurements", "r²SCAN": 284.1, "RPBE": 284.1, "PBEsol": 284.16}, {"member": "bare CoSi₂(111), ending in a Si–Co–Si trilayer", "note": "1s of C in AlMe3, bonded to 3 H and Al, and to Co of the surface; its sort is unchecked against measurements", "r²SCAN": 283.73, "RPBE": 283.82, "PBEsol": 283.9}, {"member": "bare NiSi(010), in the setting Pnma, whose b is the shortest axis", "note": "1s of C in AlMe3, bonded to 3 H and Al, and to Ni of the surface; the mean of 1 at 283.55 and 1 at 283.74 in r²SCAN; its sort is unchecked against measurements", "r²SCAN": 283.65, "RPBE": 283.71, "PBEsol": 283.77}, {"member": "bare NiAl(110)", "note": "1s of C in AlMe3, bonded to 3 H and Al, and to Al of the surface; its sort is unchecked against measurements", "r²SCAN": 283.36, "RPBE": 283.44, "PBEsol": 283.49}, {"member": "bare RuAl(110)", "note": "1s of C in AlMe3, bonded to 3 H and Al, and to Ru of the surface; its sort is unchecked against measurements", "r²SCAN": 283.76, "RPBE": 283.84, "PBEsol": 283.89}], "agreement": {"margin": 0.1, "all methods": {"on_each_member's_sign": {"agree": 5, "disagree": 0}, "on_each_pair's_order": {"agree": 8, "disagree": 0, "too_close_to_tell": 2}}, "RPBE against r²SCAN": {"on_each_member's_sign": {"agree": 5, "disagree": 0}, "on_each_pair's_order": {"agree": 8, "disagree": 0, "too_close_to_tell": 2}, "mean_difference": 0.062, "mean_absolute_difference_as_percent_of_the_mean_size": 0.0, "mean_absolute_difference_in_changes_between_members_as_percent_of_their_mean_size": 12.6}, "PBEsol against r²SCAN": {"on_each_member's_sign": {"agree": 5, "disagree": 0}, "on_each_pair's_order": {"agree": 8, "disagree": 0, "too_close_to_tell": 2}, "mean_difference": 0.122, "mean_absolute_difference_as_percent_of_the_mean_size": 0.0, "mean_absolute_difference_in_changes_between_members_as_percent_of_their_mean_size": 14.5}}}, {"quantity": "shift from free AlMe3's C bonded to 3 H and Al, in eV", "methods_and_checks": ["Plane-wave PAW DFT in VASP 6.6.1, as the difference of total energies with and without a core hole, corrected on a surface for the hole's periodic images. Each functional takes the same structure, which r²SCAN+rVV10 in our DFT code relaxed, mostly from a learned potential's proposal. Each element's binding energies are tied to one measured line, so the functionals' agreement on their size shows little, and it's their changes between members that test them. The runs have a frozen core, and on our test molecules r²SCAN's 2p shifts of Al, Si, P and S were on average 6 to 7% larger than all-electron PySCF's, by up to 0.6 eV, and some metals' were off by as large a share or more. A small shift whose initial- and final-state parts nearly cancel can be off by a larger one. A member with unlike atoms of an element gives the sort that its note names. Unless the quantity names an element, that atom can be of another element from one member to the next, as the one that binds comes first. Outside metals each face has its own zero, its vacuum level, so a change of binding energy between faces includes that of their potentials, and spectra wouldn't show it as it stands. Members can differ in their site and coverage, and their own records have the known errors."], "members": [{"member": "bare C54-TiSi₂(001)", "note": "1s of C in AlMe3, bonded to 3 H and Al, and to Ti of the surface; counted from free AlMe3's C bonded to 3 H and Al; its sort is unchecked against measurements", "r²SCAN": -1.59, "RPBE": -1.68, "PBEsol": -1.54}, {"member": "bare CoSi₂(111), ending in a Si–Co–Si trilayer", "note": "1s of C in AlMe3, bonded to 3 H and Al, and to Co of the surface; counted from free AlMe3's C bonded to 3 H and Al; its sort is unchecked against measurements", "r²SCAN": -0.44, "RPBE": -0.57, "PBEsol": -0.45}, {"member": "bare NiSi(010), in the setting Pnma, whose b is the shortest axis", "note": "1s of C in AlMe3, bonded to 3 H and Al, and to Ni of the surface; the mean of 1 at -1.18 and 1 at -0.99 in r²SCAN; counted from free AlMe3's C bonded to 3 H and Al; its sort is unchecked against measurements", "r²SCAN": -1.09, "RPBE": -1.19, "PBEsol": -1.05}, {"member": "bare NiAl(110)", "note": "1s of C in AlMe3, bonded to 3 H and Al, and to Al of the surface; counted from free AlMe3's C bonded to 3 H and Al; its sort is unchecked against measurements", "r²SCAN": -1.27, "RPBE": -1.39, "PBEsol": -1.25}, {"member": "bare RuAl(110)", "note": "1s of C in AlMe3, bonded to 3 H and Al, and to Ru of the surface; counted from free AlMe3's C bonded to 3 H and Al; its sort is unchecked against measurements", "r²SCAN": -0.95, "RPBE": -1.02, "PBEsol": -0.86}], "agreement": {"margin": 0.1, "all methods": {"on_each_member's_sign": {"agree": 5, "disagree": 0}, "on_each_pair's_order": {"agree": 10, "disagree": 0}}, "RPBE against r²SCAN": {"on_each_member's_sign": {"agree": 5, "disagree": 0}, "on_each_pair's_order": {"agree": 10, "disagree": 0}, "mean_difference": -0.102, "mean_absolute_difference_as_percent_of_the_mean_size": 9.6, "mean_absolute_difference_in_changes_between_members_as_percent_of_their_mean_size": 5.7}, "PBEsol against r²SCAN": {"on_each_member's_sign": {"agree": 5, "disagree": 0}, "on_each_pair's_order": {"agree": 10, "disagree": 0}, "mean_difference": 0.038, "mean_absolute_difference_as_percent_of_the_mean_size": 3.9, "mean_absolute_difference_in_changes_between_members_as_percent_of_their_mean_size": 8.8}}}, {"quantity": "shift from the substrate's own line, of a surface atom that the species has changed, in eV", "methods_and_checks": ["Plane-wave PAW DFT in VASP 6.6.1, as the difference of total energies with and without a core hole, corrected on a surface for the hole's periodic images. Each functional takes the same structure, which r²SCAN+rVV10 in our DFT code relaxed, mostly from a learned potential's proposal. Each element's binding energies are tied to one measured line, so the functionals' agreement on their size shows little, and it's their changes between members that test them. The runs have a frozen core, and on our test molecules r²SCAN's 2p shifts of Al, Si, P and S were on average 6 to 7% larger than all-electron PySCF's, by up to 0.6 eV, and some metals' were off by as large a share or more. A small shift whose initial- and final-state parts nearly cancel can be off by a larger one. A member with unlike atoms of an element gives the sort that its note names. Unless the quantity names an element, that atom can be of another element from one member to the next, as the one that binds comes first. Outside metals each face has its own zero, its vacuum level, so a change of binding energy between faces includes that of their potentials, and spectra wouldn't show it as it stands. Members can differ in their site and coverage, and their own records have the known errors."], "members": [{"member": "bare C54-TiSi₂(001)", "note": "2p3/2 of surface Ti bonded to 7 Si, and to C of the species; its sort is unchecked against measurements", "r²SCAN": 0.74, "RPBE": 0.67, "PBEsol": 0.67}, {"member": "bare CoSi₂(111), ending in a Si–Co–Si trilayer", "note": "2p3/2 of surface Co bonded to 6 Si, and to C and Al of the species; its sort is unchecked against measurements", "r²SCAN": -0.16, "RPBE": -0.18, "PBEsol": -0.15}, {"member": "bare NiSi(010), in the setting Pnma, whose b is the shortest axis", "note": "2p3/2 of surface Ni bonded to 5 Si, and to C and Al of the species; its sort is unchecked against measurements", "r²SCAN": -0.74, "RPBE": -0.71, "PBEsol": -0.69}, {"member": "bare NiAl(110)", "note": "2p3/2 of surface Al bonded to 6 Ni and 2 Al, and to C and Al of the species; its sort is unchecked against measurements", "r²SCAN": 0.27, "RPBE": 0.26, "PBEsol": 0.27}, {"member": "bare RuAl(110)", "note": "3d5/2 of surface Ru bonded to 6 Al and 4 Ru, and to C and Al of the species; its sort is unchecked against measurements", "r²SCAN": 0.25, "RPBE": 0.22, "PBEsol": 0.22}], "agreement": {"margin": 0.1, "all methods": {"on_each_member's_sign": {"agree": 5, "disagree": 0}, "on_each_pair's_order": {"agree": 9, "disagree": 0, "too_close_to_tell": 1}}, "RPBE against r²SCAN": {"on_each_member's_sign": {"agree": 5, "disagree": 0}, "on_each_pair's_order": {"agree": 9, "disagree": 0, "too_close_to_tell": 1}, "mean_difference": -0.02, "mean_absolute_difference_as_percent_of_the_mean_size": 7.4, "mean_absolute_difference_in_changes_between_members_as_percent_of_their_mean_size": 6.5}, "PBEsol against r²SCAN": {"on_each_member's_sign": {"agree": 5, "disagree": 0}, "on_each_pair's_order": {"agree": 9, "disagree": 0, "too_close_to_tell": 1}, "mean_difference": -0.008, "mean_absolute_difference_as_percent_of_the_mean_size": 7.4, "mean_absolute_difference_in_changes_between_members_as_percent_of_their_mean_size": 8.3}}}]}